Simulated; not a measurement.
{"step": "HF* → F* + H*", "covered_by": "F*, 16 in the cell, or 10.2 a nm²", "face": "IrSi(011)", "about": "Part of a network of reactions for the thermal atomic layer deposition of IrSi on itself. The slab was cut from the crystal at rev-vdW-DF2's lattice (a = 5.556, b = 3.295, c = 6.265 Å), and is 7.4 Å thick, with its lowest 50% of atoms held and Si outermost. In rev-vdW-DF2 it had the lowest surface energy, by only 1 to 3%, of 38 endings of 9 low-index faces that aren't polar, each in its smallest cell, at chemical potentials midway between those of the film's equilibria with its two neighbouring solids. In rev-vdW-DF2's tests of this slab with Cl, CO and an adatom, a finer k-mesh than the energies' moved an energy of adsorption by up to 0.03 eV (1.6%), and more held layers by 0.07 eV (4.1%), where the percentages are of those energies' mean size.", "method": "Plane-wave PAW DFT in our DFT code. rev-vdW-DF2 made the structures and vibrations, from starts that learned potentials proposed, and r²SCAN+rVV10, optB88-vdW and RPBE are single points on those structures. optB88-vdW is close kin to rev-vdW-DF2, so their agreement shows little. RPBE has no dispersion, so it binds large fragments too weakly, to the slab and to each other. A star marks what is adsorbed. Energies are electronic, with no zero-point energy unless they say so. PET-MAD ran with D3 dispersion. The slab is Ir48Si48, with its lowest 48 atoms held, in a cell of 1.57 nm² by 25 Å, with a dipole correction. Its k-mesh is 2×2 shifted for structures and 2×2 shifted for energies, which are extrapolated from a Gaussian smearing of 0.2 eV. Each energy had a search for lower electronic states. rev-vdW-DF2's also tested for a magnet, and the other methods have spin only where it found one. In a bond or a structure the slab's atoms are marked (s) and the layer's (l), and z is from the slab's highest atom under the layer alone. Atoms count as bonded within 1.22 times the sum of their covalent radii plus 0.1 Å, and hollows of different stacking aren't told apart. Wavenumbers are with the slab held still, so by the reduced mass the stretch of a bond to one of its atoms is too low, by up to about half where that atom is much the lighter. The layer is held still too, so the stretch of a heavy atom's bond to one of its light atoms can be several times too low. The layer's copies are spectators, and whatever the equation names is added to them. Every structure has that same count, which stay whole on the slab but are arranged anew, and its energy is taken against the layer alone, as its own search arranged it, which needn't be the lowest way. What is added can squeeze the spectators into the rest of a small cell, which can cost more than on a wide face at this coverage. Only a metal atom that is added, bare or in a complex, may bond to spectators, and not if one of its ligands is their like. Any other bond to one counts as another species, and so as another step. Whether such a layer would form, or last at a process's temperature, isn't tested here. Each reactant and product is at its lowest found, in a cell of its own with the whole layer.", "the_layer_alone_in_rev-vdW-DF2": {"copies_by_their_bonds": {"F to 1 Si": 14, "F to 1 Ir and 1 Si": 2}, "it_rebuilds_the_face": "It moves atoms of the slab by up to about 1.5 Å."}, "search": "The learned potential PET-MAD began 18 scans and 40 guesses with the bonds half made, tried tops in 112 further arrangements of the spectators, and refined the lowest. DFT tried 3 of its lowest paths, and a lower one may exist. Moves between sites, of the spectators too, are taken to be faster than the step.", "known_errors": ["Against 15 barriers of small molecules on Ru, Rh, Ir and NiAl, derived from measurements (three are those of functionals that match molecular beams, one of them RPBE), the mean absolute error was 0.41 eV (46% of the mean size) in rev-vdW-DF2, 0.50 (55%) in r²SCAN+rVV10, 0.35 (39%) in optB88-vdW and 0.16 (18%) in RPBE. On average rev-vdW-DF2 put the 7 from the gas 0.56 eV (77%) too low, the 5 splittings on the surface 0.29 eV (31%) too low and the 3 recombinations 0.28 eV (22%) too high. In rev-vdW-DF2, 29 differences between them of over 0.2 eV (0.87 on average) were 58% off, and 86% had the right sign. So rev-vdW-DF2 missed our pass mark (0.2 eV and 25%, with differences under 50% off and 85% right in sign). RPBE met it. Trends between faces are barely tested. No measured case had a halogen, a precursor or a large ligand, or was on Mo or a silicide.", "That check is of clean faces. Among spectators only two values were checked, water's binding among O on Ru and CO's barrier to burning among O on Rh (with 0.44 of a layer, against the measured 0.5), and the mean absolute error was 0.18 eV (20% of the mean size) in rev-vdW-DF2, 0.33 (37%) in r²SCAN+rVV10, 0.18 (21%) in optB88-vdW and 0.27 (30%) in RPBE. These are too few for a pass.", "A lower arrangement may exist. A fragment that is no step's reactant has seldom had such a start.", "Of 161 random states and tops on covered faces, a search twice as long from another seed found one lower by over 0.1 eV for 29 (18%), by 1.12 eV at most, and only a higher one for 25. It found one for 1 of the 2 that had none.", "In 14 random cases with no spin in the narrower cells, VASP's r²SCAN+rVV10 gave the saddles' heights over their two ends within 0.008 eV of this program's on average (1.0% of their mean size), and 0.04 eV at worst."], "outcome": "The top is a saddle that was converged on DFT's forces, with a negative curvature along its mode. DFT relaxations from its two sides gave the structures before and after it. Those could stop at 0.05 eV/Å, so either may be a shelf and no true minimum.", "top_above_the_reactants_eV": {"covered": {"rev-vdW-DF2": 0.79, "r²SCAN+rVV10": 0.76, "optB88-vdW": 0.86, "RPBE": 0.97, "range": "0.21 eV, 25% of their mean size (0.10 eV without RPBE)"}, "clean": {"rev-vdW-DF2": 0.15, "r²SCAN+rVV10": 0.1, "optB88-vdW": 0.22, "RPBE": 0.29}}, "top_above_the_free_molecule_eV": {"covered": {"rev-vdW-DF2": 0.52, "r²SCAN+rVV10": 0.37, "optB88-vdW": 0.55, "RPBE": 1.06, "range": "0.69 eV, 110% of their mean size (0.18 eV without RPBE)", "signs": "agree"}, "clean": {"rev-vdW-DF2": -0.17, "r²SCAN+rVV10": -0.29, "optB88-vdW": -0.11, "RPBE": 0.16}}, "top_above_the_products_eV": {"covered": {"r²SCAN+rVV10": 2.62, "optB88-vdW": 2.48, "RPBE": 2.49}, "clean": {"rev-vdW-DF2": 1.82, "r²SCAN+rVV10": 2.06, "optB88-vdW": 1.86, "RPBE": 1.81}}, "reaction_energy_eV": {"covered": {"r²SCAN+rVV10": -1.86, "optB88-vdW": -1.62, "RPBE": -1.52, "signs": "agree"}, "clean": {"rev-vdW-DF2": -1.66, "r²SCAN+rVV10": -1.96, "optB88-vdW": -1.64, "RPBE": -1.52}}, "rise_of_the_top_from_the_clean_face_eV": {"rev-vdW-DF2": 0.69, "r²SCAN+rVV10": 0.67, "optB88-vdW": 0.66, "RPBE": 0.9, "range": "0.24 eV, 33% of their mean size (0.03 eV without RPBE)", "signs": "agree"}, "rates": {"about": "By transition-state theory, at kT/h over the highest in free energy of the top and the two sides, with no tunnelling, diffusion or count of equivalent paths. Where two fragments meet, a constant is per site, and is to be multiplied by both coverages. The adsorbate's atoms vibrate harmonically on a rigid slab, with imaginary modes and those under 50 cm⁻¹ raised to that, which understates the entropy of what is loosely bound. They leave out the layer's own vibrations and the entropy of its arrangements.", "°C": [200, 300, 400], "forward": {"rev-vdW-DF2_zero_point_change_to_the_top_eV": -0.14, "rev-vdW-DF2_prefactor_over_the_top_at_300_°C_per_s": "1.2e+12", "log10_rate_constant_per_s": {"rev-vdW-DF2": [5.2, 6.4, 7.2], "r²SCAN+rVV10": [5.5, 6.7, 7.5], "optB88-vdW": [4.5, 5.8, 6.7], "RPBE": [3.3, 4.8, 5.9], "range": [2.2, 1.9, 1.6], "range_without_RPBE": [1.0, 0.9, 0.8]}}, "backward": {"rev-vdW-DF2_zero_point_change_to_the_top_eV": -0.1, "rev-vdW-DF2_prefactor_over_the_top_at_300_°C_per_s": "7.2e+12", "log10_rate_constant_per_s": {"rev-vdW-DF2": [-11.8, -7.4, -4.4], "r²SCAN+rVV10": [-14.0, -9.3, -6.0], "optB88-vdW": [-12.5, -8.0, -4.9], "RPBE": [-12.7, -8.2, -5.0], "range": [2.2, 1.9, 1.6], "range_without_RPBE": [2.2, 1.9, 1.6]}}, "from_the_gas": {"about": "Of an ideal gas that is trapped at every collision, and then either leaves or takes this step, on 15 sites a nm². It assumes a free way to where the path begins, which may be a ready hole in the layer, so the real chance may be orders of magnitude lower.", "collisions_per_site_and_s_at_10_Pa": [18000.0, 16000.0, 15000.0], "log10_chance_per_collision_if_the_way_in_is_free": {"rev-vdW-DF2": [-7.4, -6.5, -5.9], "r²SCAN+rVV10": [-5.8, -5.2, -4.8], "optB88-vdW": [-7.7, -6.7, -6.1], "RPBE": [-13.1, -11.2, -9.9], "range": [7.3, 6.0, 5.1], "range_without_RPBE": [1.9, 1.5, 1.3]}}}, "in_rev-vdW-DF2": {"apart": {"HF*": "no bond to the slab", "F*": "F to 1 Si", "H*": "H to 1 Ir"}, "along_the_path": {"before": {"eV_against_the_top_on_the_structures_mesh": -0.79, "parting_F1–H2_Å": 0.95, "bonded": "no bond to the slab"}, "top": {"eV_against_the_top_on_the_structures_mesh": 0.0, "parting_F1–H2_Å": 1.38, "bonded": "F to 1 Ir; H to 1 Ir"}, "after": {"eV_against_the_top_on_the_structures_mesh": -0.63, "parting_F1–H2_Å": 3.06, "bonded": "F to 2 Ir; H to 1 Ir"}}, "at_the_top": {"bonds_to_the_slab_Å": {"F1–Ir(s)": [2.24], "H2–Ir(s)": [1.77]}, "bader_charge_e": -0.33, "bader_charges_e": {"F1": -0.61, "H2": 0.28}, "work_function_eV": {"the_layer_alone": 6.94, "with_it": 7.02}, "wavenumbers_cm-1": "805i 164 283 354 775 1111", "to_the_nearest_spectators_Å": ["F1–F(l) 2.73", "F1–F(l) 2.96", "H2–F(l) 3.07"], "structure_Å": "F1 0.00 0.00 0.27; H2 -0.92 -0.85 -0.31; Ir(s) -0.33 1.42 -1.43; Ir(s) -1.97 -1.18 -1.69; F(l) -2.54 0.37 1.21; F(l) 2.22 -1.83 0.95; F(l) -2.39 -3.22 0.95"}}, "doubts": ["Some of these results are doubtful; see the notes after them."], "notes_on_the_results": {"doubts": ["HF*, with the layer, moves an atom of the slab by about 2.08 Å, so it doesn't simply lie on the face as that was cut.", "In rev-vdW-DF2 3 of 5 starts of HF* didn't stay as they were. The lowest of those moved an atom of the surface by 2.3 Å, 0.16 eV below the given state, which may be short-lived.", "F*, with the layer, moves an atom of the slab by about 2.09 Å, so it doesn't simply lie on the face as that was cut.", "In rev-vdW-DF2 2 of 4 starts of F* didn't stay as they were. The lowest of those moved an atom of the surface by 2.2 Å, 0.10 eV above the given state.", "H*, with the layer, moves an atom of the slab by about 1.88 Å, so it doesn't simply lie on the face as that was cut.", "In rev-vdW-DF2 2 of 4 starts of H* didn't stay as they were. The lowest of those moved an atom of the surface by 2.2 Å, 0.05 eV above the given state.", "The top, with the layer, moves an atom of the slab by about 2.0 Å, so it doesn't simply lie on the face as that was cut.", "The top is taken against the reactant's rearranged layer too."]}, "run_times": ["a search for a fragment's layers with the learned potential PET-MAD (120 atoms): 2,787 s on 16 vCPUs (AMD EPYC).", "anneals by molecular dynamics, and relaxations with a learned potential, and not DFT (112 atoms): 114 s on one shared H100.", "relaxations with a learned potential, and not DFT (112 atoms): 2 s on one shared H100.", "rev-vdW-DF2 relaxation of a slab in our DFT code, 5 runs (112 atoms): 133 to 302 s each on 16 vCPUs (AMD EPYC, Intel Xeon).", "rev-vdW-DF2 single point on a slab in our DFT code, with a search for lower electronic states, 6 runs (112 to 114 atoms): 40 to 416 s each on 16 vCPUs (AMD EPYC, Intel Xeon).", "a search for a fragment's poses with the learned potential PET-MAD (98 atoms): 310 s on 16 vCPUs (Intel Xeon).", "a search for a step's saddles with the learned potential PET-MAD, 2 runs (98 to 114 atoms): 707 to 2,967 s each on 16 vCPUs (AMD EPYC).", "a search for a fragment's poses among spectators with the learned potential PET-MAD (114 atoms): 845 s on 16 vCPUs (AMD EPYC).", "rev-vdW-DF2 search for a saddle and its ends in our DFT code, with the learned potential PET-MAD choosing the steps (114 atoms): 1,173 s on 16 vCPUs (AMD EPYC).", "r²SCAN+rVV10 single point on a slab in our DFT code, with a search for lower electronic states, 3 runs (112 to 114 atoms): 140 to 330 s each on 16 vCPUs (AMD EPYC, Intel Xeon).", "optB88-vdW single point on a slab in our DFT code, with a search for lower electronic states, 3 runs (112 to 114 atoms): 50 to 81 s each on 16 vCPUs (AMD EPYC, Intel Xeon).", "RPBE single point on a slab in our DFT code, with a search for lower electronic states, 3 runs (112 to 114 atoms): 34 to 36 s each on 16 vCPUs (AMD EPYC, Intel Xeon).", "rev-vdW-DF2 force constants of an adsorbate by finite differences in our DFT code (114 atoms): 412 s on 16 vCPUs (Intel Xeon)."]}